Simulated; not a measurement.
{"formula": "LiTaF6", "space_group": "R-3", "property": "point defect", "of": {"defect": "Ta vacancy"}, "method": {"name": "r²SCAN supercell at one k-point, searched from several starting structures in PBEsol, corrected for its size, and set against HSE06's band edges", "program": "VASP 6.6.1, with our DFT code for the band edges and the permittivity, and pydefect 0.10.1 for the correction"}, "notes": ["Charges from +3 to −5 were calculated, in a supercell of 64 atoms whose images lie 10.4 Å apart. There, at one mean-value k-point, away from Γ, VASP relaxed 34 defect structures with PBEsol, and then, with r²SCAN, the best at each charge that the defect held. A relaxation stops, often at its first step in the second functional, once it is predicted to gain under 4 meV more in the first or 8 meV in the second, and that gain is counted. One that runs out of steps may have up to 50 meV left. The size correction (after Kumagai and Oba) uses a static permittivity of 6.0 to 6.3 by axis.", "The band edges are HSE06's, by our DFT code, 8.6 eV apart. Aligned by the mean electrostatic potential, HSE06's valence-band top lies 1.07 eV below r²SCAN's, and its conduction-band bottom 0.47 eV above r²SCAN's, whose gap is 7.08 eV with the supercell's settings. These values leave out spin–orbit coupling, which narrows the ground state's gap by 0.15 eV. Unless it is said below, a deep level stays put while those edges move, so its depth changes by that edge's shift.", "The remaining notes are on the crystal's structure and ground state.", "The gap of a halide in r²SCAN is typically 25 to 35% too narrow, by our tests.", "With spin–orbit coupling a gap in r²SCAN is usually too narrow, so it needn't be nearer the real one than the gap without."], "caution": "Some of these results are doubtful; see the notes after them.", "structure": {"cell": {"a": 5.205, "c": 13.618}, "sites": [["Li", "3a", 0, 0, 0], ["Ta", "3b", 0, 0, 0.5], ["F", "18f", 0.0088, 0.4023, 0.2475]], "relaxed_in": "r²SCAN", "starting_structure": "a calculated one from the Materials Project"}, "values": {"stable_charges": null, "transition_levels": null, "formation_energy_with_fermi_level_at_valence_band_top_eV": null, "formation_energy_with_fermi_level_in_mid_gap_eV": null}, "ground_state": {"method": "r²SCAN", "program": "our DFT code", "energy_above_hull_meV_per_atom": 0, "magnetic_order": "none"}, "notes_on_the_results": {"notes": ["The defect's levels aren't settled, since at a charge of −1 a run didn't finish or didn't settle, and at a charge of −3 and −5 the whole cell rearranged. Started from the same rearrangement, the perfect supercell gains nothing that matters in PBEsol, so the rearrangement is the defect's own, and reaches too far for this cell.", "The study goes on without counting those runs of the defect, so none of the numbers below is settled. That leaves no calculated state at a charge of −1 and −5, though one there may be stable. It may lie far lower, so any formation energy below may be far too high, and any charge beyond those that were calculated is a guess. As the Fermi level rises through the gap, the defect's charge goes from +2 to 0, then −2, then −3, then −4. (+2/0) lies 2.30 eV above the valence-band top and 6.31 eV below the conduction-band bottom. It takes more than one electron at once (negative U), and there the charge +1 lies 1.00 eV higher. (0/−2) isn't settled: at a charge of −1, a state that holds its hole may be missing. Whatever that state's energy, the charges 0 and −2 cross 2.93 eV above the valence-band top and 5.68 eV below the conduction-band bottom. The charge of 0 may not be stable at all, since the state at a charge of −1 may lie lower. (−2/−3) lies 3.66 eV above the valence-band top and 4.96 eV below the conduction-band bottom. (−3/−4) lies 5.24 eV above the valence-band top and 3.38 eV below the conduction-band bottom.", "At a charge of −4, with one unpaired electron and 86% of the atoms' spin on four F, one Li atom nearby moves 2.1 Å towards the site, and then has 4 F at 1.81 to 1.89 Å, while 5 other Li atoms move 1.7 to 2.0 Å towards the site. At a charge of −3, with two unpaired electrons and 98% of the atoms' spin on four F, one Li atom nearby moves 2.1 Å towards the site, and then has 4 F at 1.81 to 1.97 Å, while 5 other Li atoms move 1.1 to 2.1 Å towards the site. At a charge of −2, with three unpaired electrons and 98% of the atoms' spin on five F, one Li atom nearby moves 2.1 Å towards the site, and then has 4 F at 1.80 to 2.20 Å, while 3 other Li atoms move 1.4 to 1.8 Å towards the site. At a charge of 0, with one unpaired electron and 72% of the atoms' spin on one F, one F atom nearby moves 1.9 Å, into the empty site, and then has 4 F at 1.77 Å. At a charge of +2, with one unpaired electron and 89% of the atoms' spin on three F, one F atom nearby moves 2.1 Å, into the empty site, and then has 1 F at 1.42 Å, while one other F atom moves 1.1 Å away from the site, and 4 atoms have between them formed 2 F–F bonds of 1.42 Å.", "Formation energy, not settled: 5.80 eV with the Fermi level in mid-gap (4.60 eV at the valence-band top and −10.50 eV at the conduction-band bottom), under the conditions of growth that favour the defect most, with a chemical potential, counted from the element at 0 K, of −16.14 eV for Ta, in equilibrium with F₂ gas at 1000 K and 1 bar and solid LiF from the Materials Project. Under the conditions that favour it least, it costs 16.14 eV more. Where the energy is below zero, the defect would form until it had moved the Fermi level.", "At a charge of −2 the defect can capture an electron from the conduction-band bottom, which frees 4.96 eV. Its luminescence isn't settled, since the run at a charge of −3 with the atoms held didn't finish.", "At a charge of +3, +1, −1, −3 and −5 at least one starting structure didn't settle, or rearranged the whole cell, and is left out. At a charge of −3 or above, the vacancy's holes can bond the anions around it in many ways. So further starting structures brought those anions together, or moved one towards the empty site. The most promising new structures, if any, were also relaxed in r²SCAN, and count where it finds them clearly lower. A still lower one isn't ruled out.", "These further numbers aren't settled. States at a charge of −3 and −5 aren't counted, since the whole cell rearranged. If they are counted, then by r²SCAN's own states, at +3, +2, +1, 0, −2, −3, −4 and −5, (−3/−5) lies 3.59 eV below the conduction-band bottom, and the uncounted state at a charge of −3 misses being stable by 0.29 eV.", "Each charge's spin was chosen at a k-point that splits degenerate levels, and in PBEsol unless another came close there, so a higher one may be the true one. At a charge of 0 it has in effect become F on Ta's site beside a vacancy of F. No barrier to that change was calculated, so a plain vacancy may persist, with other levels. Only the nearest neighbours are listed, so longer bonds may be left out."], "on_the_method": {"known_error": "This sort of defect wasn't checked systematically, but donors' levels deeper than 0.1 eV were 0.4 eV from measured ones on average, and anion vacancies' 0.6 eV; formation energies were 0.5 eV off for Schottky and Frenkel pairs, nearly all in halides, and a like calculation of neutral oxygen vacancies was 0.8 eV off."}}, "run_times": {"this_property": ["Our DFT code, r²SCAN single point (8 atoms, 98 k-points): 5 s on 4 vCPUs (AMD EPYC).", "Our DFT code, HSE06 single point with band energies (8 atoms, 4×4×4 k-mesh, bands at 1 k-point): 12 s on 16 vCPUs (AMD EPYC).", "Our DFT code, r²SCAN single point with band energies (8 atoms, 6×6×6 k-mesh, bands at 4 k-points): 6 s on 4 vCPUs (AMD EPYC).", "Our DFT code, r²SCAN DFPT Γ-point phonons, permittivity and Born charges with their ground state (8 atoms, 98 k-points, further k-points of its own for the field's response): 13 s on 16 vCPUs (AMD EPYC).", "pydefect, finite-size charge corrections, 27 runs: 2 to 4 s each on 4 vCPUs, summing to 70 s.", "Its runs, timed or not, include those on the perfect crystal, and any on an element, but not those behind its hull of competing phases."]}}